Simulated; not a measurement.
{"formula": "Ba3Al2N4", "space_group": "Pnna", "property": "spin–orbit splittings at the band edges", "method": {"name": "r²SCAN with spin–orbit coupling", "program": "dft", "known_error": "In our tests on 11 semiconductors with no atom heavier than tellurium, r²SCAN's split-off energies were typically 5% under the measured ones (in Carrier and Wei, arXiv:cond-mat/0403409), while its gaps are usually too narrow, and its spin splittings have had only one test against measurement (Sakano et al., arXiv:1205.3005)."}, "notes": ["The bands, and so the gap, were made self-consistent with spin–orbit coupling, with no atom moved.", "The crystal has an inversion, which with time reversal keeps every level twofold, so no band's spins are split.", "Coordinates of k are in the reciprocal axes of the conventional cell.", "The remaining notes are on the crystal's structure and ground state.", "The gap in r²SCAN is typically 20 to 30% too narrow, by our tests."], "values": {"r²SCAN_gap_without_the_coupling_eV": 2.03, "r²SCAN_gap_with_the_coupling_eV": 2.03, "valence_top_at": "near k = (0, 0, 0.33)", "conduction_bottom_at": "Γ", "valence_spin_splitting_meV": 0, "valence_spin_splitting_coefficient_α_eV_Å": 0, "conduction_spin_splitting_meV": 0, "conduction_spin_splitting_coefficient_α_eV_Å": 0}, "structure": {"cell": {"a": 6.208, "b": 10.192, "c": 10.07}, "sites": [["Ba", "4c", 0.25, 0, 0.0925], ["Ba", "8e", 0.1174, 0.156, 0.4144], ["Al", "4c", 0.25, 0, 0.7682], ["Al", "4d", 0.6736, 0.25, 0.25], ["N", "8e", 0.0354, 0.0991, 0.6721], ["N", "8e", 0.1436, 0.6452, 0.633]], "relaxed_in": "r²SCAN", "starting_structure": "a calculated one from the Materials Project"}, "ground_state": {"method": "r²SCAN", "program": "dft", "energy_above_hull_meV_per_atom": 0, "magnetic_order": "none"}, "notes_on_the_results": {"notes": ["Without the coupling, neither edge is a threefold level that lies clear of the other bands, so no split-off energy is given."]}, "run_times": {"this_property": ["r²SCAN+SOC single point with band energies (36 atoms, 16 k-points, with a search for the band edges over many further k-points): 54 s on 16 vCPUs (AMD EPYC)."]}}